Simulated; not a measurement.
{"formula": "Ni7Pt2Cu", "space_group": "P-1", "property": "plasma frequency and Fermi velocity", "method": {"name": "r²SCAN", "program": "The DFT code and BoltzTraP2 26.3.1", "known_error": "In our tests on 28 metals, its plasma frequencies missed the measured ones by 13% in the median and were mostly too high, most of all in the magnets Fe and FeSn, at 1.7 and 2.6 times the measured."}, "notes": ["BoltzTraP2 interpolated the bands from 7106 irreducible k-points. The sums over the Fermi surface are at 300 K, without spin–orbit coupling. The plasma frequency is Drude's, unscreened. All electrons are taken to have one mean free path λ, which isn't calculated. Correlations that make electrons heavier are left out.", "These are the figures of the magnetic order that is given, and can change much with that order.", "The remaining notes are on the crystal's structure and ground state.", "r²SCAN can give a metal moments that are too large, or that the real one lacks, and can choose the wrong order."], "structure": {"cell": {"a": 4.397, "b": 4.414, "c": 6.782, "alpha": 108.59, "beta": 102.27, "gamma": 99.85}, "sites": [["Ni", "1a", 0, 0, 0], ["Ni", "2i", 0.2083, 0.4017, 0.3975], ["Ni", "2i", 0.2962, 0.5944, 0.0971], ["Ni", "2i", 0.4102, 0.8038, 0.8059], ["Pt", "2i", 0.1058, 0.2073, 0.7073], ["Cu", "1f", 0.5, 0, 0.5]], "relaxed_in": "r²SCAN", "starting_structure": "a calculated one from the Alexandria database"}, "values": {"plasma_frequency_eV": 4.75, "rms_fermi_velocity_1e5_m_per_s": 3.58, "resistivity_times_mean_free_path_1e-16_ohm_m2": 10.8, "lowest_plasma_frequency_eV": 4.56, "highest_plasma_frequency_eV": 5.04, "resistivity_times_mean_free_path_along_best_axis_1e-16_ohm_m2": 10.3, "resistivity_times_mean_free_path_along_worst_axis_1e-16_ohm_m2": 11.5, "spin_polarisation_of_current_percent": 68}, "ground_state": {"method": "r²SCAN", "program": "dft", "energy_above_hull_meV_per_atom": 38, "magnetic_order": "ferromagnetic"}, "notes_on_the_results": {"notes": ["The plasma frequency is 5.04 eV at 12° from a, 4.63 at 19° from [011] and 4.56 at 14° from [01−1], with a root mean square of 4.75.", "The resistivity times λ is 10.3 × 10⁻¹⁶ Ω m² at 9° from [110], 10.8 at 19° from the normal to the ab plane and 11.5 at 17° from [1−10], with a harmonic mean of 10.8.", "The mean plasma frequency is 4.35 eV for the majority spin and 1.90 eV for the minority spin, which add in squares. In these sums the two spins have 0.17 and 0.62 states per eV and atom, with root-mean-square velocities of 7.06 and 1.62 × 10⁵ m/s. With one relaxation time, the current's spin polarisation is 68%, in favour of the majority spin."]}, "run_times": {"this_property": ["r²SCAN single point with band energies, 32 runs (10 atoms, 847 k-points, spin-polarised): from 48 s to 1.8 min (both of those: bands at 395 k-points) on 16 vCPUs, summing to 42 min.", "BoltzTraP2, band interpolation and Boltzmann transport, 3 runs (10 atoms, 19 bands): from 37 s (338 irreducible k-points) to 61 s (2,594 irreducible k-points) on 4 vCPUs (Intel Xeon), summing to 2.2 min.", "BoltzTraP2, band interpolation and Boltzmann transport (10 atoms, 19 bands, 7,106 irreducible k-points): 2.5 min on 32 vCPUs (AMD EPYC).", "Together these used 13 vCPU-hours."]}}